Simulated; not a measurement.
{"formula": "Ca2Pt3AuGe4", "space_group": "P-4m2", "property": "relaxed structure and formation energy", "method": {"name": "r²SCAN", "program": "dft", "known_error": "On alloys and other crystals with few anions or none in our tests, it missed measured formation enthalpies by 0.05 eV per atom and volumes by 1.5% on average. Its competing phases and elements may have used any of our builds. Put on one zero, their energies agreed within 0.13 meV per atom in nine of ten, but about one magnetic run in fifty ended in another state."}, "notes": ["A learned potential took the relaxation's first steps, and DFT finished it. No distortion of lower symmetry was looked for, except any that an order of spins or orbitals brings, so the crystal may be unstable against one.", "The values with spin–orbit coupling rest on a further run, with no atom moved. All the others leave it out.", "The hull is built from a list of measured and predicted phases of these elements, in the same method. Most of those were relaxed by a learned potential and then loosely by DFT, which in a few left the potential's cell as it was.", "In our tests the cohesive energies of 22 transition metals missed by 0.4 eV per atom on average, and a compound carries its elements' errors in proportion.", "The states at the Fermi level are averaged over about 0.1 eV.", "A label such as Pt1 counts that element's sites, in the structure's order.", "The formation energy is relative to fcc Ca, fcc Pt, fcc Au and diamond Ge.", "Our list of phases has no other structure of this formula, so none was compared."], "structure": {"cell": {"a": 4.366, "c": 10.068}, "sites": [["Ca", "2g", 0, 0.5, 0.2533], ["Pt", "1a", 0, 0, 0], ["Pt", "2g", 0, 0.5, 0.6222], ["Au", "1b", 0.5, 0.5, 0], ["Ge", "1c", 0.5, 0.5, 0.5], ["Ge", "1d", 0, 0, 0.5], ["Ge", "2g", 0, 0.5, 0.8655]], "relaxed_in": "r²SCAN", "before_relaxation": {"source": "a calculated one from the Alexandria database", "space_group": "P-4m2", "cell": {"a": 4.397, "c": 10.208}, "sites": [["Ca", "2g", 0, 0.5, 0.2529], ["Pt", "1a", 0, 0, 0], ["Pt", "2g", 0, 0.5, 0.6238], ["Au", "1b", 0.5, 0.5, 0], ["Ge", "1c", 0.5, 0.5, 0.5], ["Ge", "1d", 0, 0, 0.5], ["Ge", "2g", 0, 0.5, 0.8659]]}}, "values": {"formation_energy_eV_per_atom": -0.74, "energy_above_hull_meV_per_atom": 21, "cohesive_energy_eV_per_atom": 4.75, "band_gap_eV": 0.0, "states_at_fermi_level_per_eV_per_atom": 0.37, "unenhanced_sommerfeld_coefficient_mJ_per_K2_per_mol_of_atoms": 0.87, "density_g_per_cm3": 9.97, "volume_Å3_per_atom": 19.19, "magnetic_order": "none", "formation_energy_with_spin_orbit_eV_per_atom": -0.732, "band_gap_with_spin_orbit_eV": 0.0, "states_at_fermi_level_with_spin_orbit_per_eV_per_atom": 0.36, "dimensions_of_bonding": 3, "is_polar": false, "nearest_neighbours_Å": {"Pt–Ge": 2.45, "Au–Ge": 2.57, "Ca–Ge": 3.31}, "neighbours": {"Ca": "8 Ge at 3.31 Å, 6 Pt (4 at 3.33 and 2 at 3.36 Å) and 2 Au at 3.36 Å [1 more Ge at 3.90 Å]", "Pt1": "4 Ge at 2.57 Å, 4 Au at 3.09 Å and 4 Ca at 3.36 Å", "Pt2": "5 Ge (1 at 2.45 and 4 at 2.51 Å) and 4 Ca at 3.33 Å", "Au": "4 Ge at 2.57 Å, 4 Pt at 3.09 Å and 4 Ca at 3.36 Å", "Ge1 and Ge2": "4 Pt at 2.51 Å, 4 Ge at 3.09 Å and 4 Ca at 3.31 Å", "Ge3": "3 Pt (1 at 2.45 and 2 at 2.57 Å), 2 Au at 2.57 Å and 4 Ca at 3.31 Å [1 more Ca at 3.90 Å]"}, "shortest_distances_of_other_pairs_Å": {"Pt–Pt": 3.95}, "lowest_mixture_of_other_formulas": [{"formula": "CaPt2Ge2", "space_group": "P2_1/c", "share_of_atoms": 0.615, "formation_energy_eV_per_atom": -0.848, "structure_is_from": "OQMD"}, {"formula": "CaAuGe", "space_group": "Pnma", "share_of_atoms": 0.196, "formation_energy_eV_per_atom": -0.788, "structure_is_from": "the Materials Project"}, {"formula": "Pt2Ge3", "space_group": "Pnma", "share_of_atoms": 0.135, "formation_energy_eV_per_atom": -0.408, "structure_is_from": "the Materials Project"}, {"formula": "Ca3Au9Ge2", "space_group": "Pnnm", "share_of_atoms": 0.054, "formation_energy_eV_per_atom": -0.557, "structure_is_from": "the Materials Project"}], "energy_above_that_mixture_meV_per_atom": 21}, "notes_on_the_results": {"notes": ["No lower state came from starting with parallel spins."]}, "run_times": {"relaxation_and_ground_state": ["The learned potential PET-MAD, first guess at the structure, which DFT may not use (10 atoms): 15 s on 4 vCPUs (AMD EPYC).", "r²SCAN single point, 5 runs (10 atoms): from 14 s (192 k-points, light settings) to 42 s (486 k-points) on 4 vCPUs (AMD EPYC), summing to 2.0 min.", "r²SCAN relaxation (10 atoms, 196 k-points, 4 steps): 30 s on 4 vCPUs (AMD EPYC).", "r²SCAN single point with band energies (10 atoms, 256 k-points, bands at 126 k-points): 18 s on 16 vCPUs (AMD EPYC).", "r²SCAN single point with density of states (10 atoms, 147 k-points, 1,176-point k-mesh for the density of states): 16 s on 16 vCPUs (AMD EPYC).", "r²SCAN+SOC single point with density of states (10 atoms, 147 k-points, 1,176-point k-mesh for the density of states): 47 s on 16 vCPUs (AMD EPYC).", "Together these used 32 vCPU-minutes."]}}